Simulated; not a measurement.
{"material": "amorphous Zn₅₀Sn₂₉Ga₂₁ oxide", "family": "amorphous oxide semiconductors", "design": {"base": "Zn", "second": "Ga", "second_percent": 21, "third": "Sn", "third_percent": 29, "fourth": null, "fourth_percent": 0}, "nominal_atomic_percent": {"Ga": 8.77, "O": 58.25, "Sn": 12.11, "Zn": 20.88}, "method": "One cell of this glass, which learned potentials quenched from the melt and DFT then relaxed. One cell's values scatter about the glass's. Springs kept the hot anions from pairing. So fast a quench leaves more disorder than a real glass has, and the composition may really crystallise or unmix. VASP then calculated the cells in r²SCAN+rVV10 at one k-point, without spin. A cell counts as relaxed if no force is over 0.15 eV/Å. A learned potential proposes how the ions follow a strain or a field, and directions in which it slides are pinned. That can leave one cell's modulus a fifth too high. The moduli are Voigt's averages, an upper bound. Neighbours are counted within 1.32 times the cation's usual distance to its three nearest anions, and their means are over the cations. The mean bond length averages each kind of bond's median. The formation energy is from the elements' crystals and molecules, whose runs had their own cutoff and k-meshes, with no correction. The electrons' responses are plain r²SCAN's. ε∞ is from our DFT code, by perturbation theory on a 3×3×3 mesh, with the cells as VASP had relaxed them. The ions' part of κ is VASP's, with Born charges from a finite field at one k-point. The spectrum is VASP's, of independent electrons on a 3×3×3 mesh, with the empty bands raised by HSE06's shift. Tauc's line is fitted where α is 30,000 to 200,000 per cm, and no gap is given where it ends well below the cells' lowest transitions. The index is at 633 nm, from our DFT code's ε∞, with that spectrum's dispersion.", "check_against_measurements": {"summary": "Against measurements on dense films and bulk glasses of oxides and oxynitrides, this method's mean error, and its root-mean-square error in a change, were: density 1% low and 5% (45 cases); Young's modulus 18% low and 21% (29 cases); index 1% high and 3% (34 cases); dielectric constant κ 3% low and 37% (76 cases); Tauc gap 13% low and 23% (31 cases, and 1 with no value). Over amorphous materials of all sorts, they were 1% high and 2% for 50 bond lengths, and 1% high and 13% for 53 coordination numbers. No formation energy or thermal conductivity was compared. Those cases had ε∞ from VASP's finite field at one k-point, so the index and κ with our DFT code's ε∞ haven't been compared with measurements.", "properties": {"density": {"bar": "met", "least_change_taken_as_resolved": "12%"}, "Young's modulus": {"bar": "missed, with an error in a change of 21% (23% among films), against a bar of 11% and 64% for predicting no change", "least_change_taken_as_resolved": "26%"}, "refractive index": {"bar": "missed, with an error in a change of 4.1% among films, against a bar of 3.5% and 19% for predicting no change", "least_change_taken_as_resolved": "7%"}, "dielectric constant κ": {"bar": "missed, with an error in a change of 37% (45% among films), against a bar of 15% and 90% for predicting no change", "least_change_taken_as_resolved": "57%"}, "mean bond length": {"bar": "missed, with an error in a change of 2.7% among films, against a bar of 2% and 22% for predicting no change", "least_change_taken_as_resolved": "4%"}, "mean coordination number": {"bar": "missed, with an error in a change of 13% (15% among films), against a bar of 10% and 69% for predicting no change", "least_change_taken_as_resolved": "17%"}}}, "atoms_in_the_cell": {"Ga": 8, "O": 56, "Sn": 12, "Zn": 20}, "density_g_per_cm3": 5.818, "youngs_modulus_gpa": 107.319, "mean_coordination": 4.8, "mean_bond_length_angstrom": 1.999, "formation_energy_ev_per_atom": -1.719, "static_dielectric_constant": 12.818, "refractive_index": 2.052, "bulk_modulus_gpa": 98.443, "shear_modulus_gpa": 40.703, "electronic_dielectric_constant": 4.023, "hse06_gap_between_levels_at_gamma_ev": 2.533, "failures": [], "structure_from_the_learned_potential": {"cubic_cell_side_angstrom": 10.644, "positions_angstrom": {"Ga": [[1.975, 4.4, 0.982], [8.874, 1.126, 10.162], [10.42, 7.867, 4.743], [6.532, 2.637, 9.458], [8.797, 1.22, 3.351], [8.173, 4.121, 4.668], [0.492, 0.48, 4.74], [0.755, 1.66, 1.56]], "O": [[5.478, 9.996, 7.882], [2.068, 4.274, 4.644], [3.084, 10.156, 6.851], [7.203, 0.4, 3.767], [9.722, 2.021, 8.446], [0.488, 9.881, 7.885], [2.318, 2.081, 7.714], [8.518, 0.39, 1.444], [7.072, 5.537, 4.183], [8.395, 2.926, 10.553], [0.887, 6.683, 3.848], [5.777, 6.043, 7.021], [9.917, 4.302, 5.146], [4.939, 1.053, 2.289], [8.647, 7.867, 4.261], [0.1, 0.731, 0.071], [7.993, 8.163, 7.974], [0.807, 9.362, 5.099], [1.276, 6.116, 1.131], [5.165, 2.32, 7.953], [2.414, 1.014, 1.951], [6.205, 8.175, 2.691], [10.557, 0.853, 2.994], [7.203, 0.964, 9.266], [0.211, 7.278, 6.517], [4.742, 3.317, 5.066], [2.071, 2.848, 10.452], [3.583, 6.308, 3.311], [4.823, 0.365, 5.043], [0.588, 4.593, 8.314], [9.238, 5.458, 2.219], [9.473, 1.058, 5.261], [0.634, 8.925, 2.204], [6.05, 8.242, 5.357], [3.19, 5.172, 10.111], [3.562, 0.508, 9.989], [3.236, 7.577, 5.88], [8.858, 9.852, 9.773], [2.137, 1.274, 4.744], [8.896, 5.626, 9.75], [2.631, 7.587, 8.399], [7.265, 2.99, 5.946], [0.158, 8.012, 10.163], [6.675, 4.254, 8.605], [6.015, 7.456, 9.51], [3.412, 7.822, 0.813], [3.334, 9.007, 3.368], [5.37, 2.946, 0.163], [8.151, 2.944, 3.198], [8.379, 5.668, 6.882], [3.548, 4.606, 7.22], [6.159, 5.979, 1.258], [6.014, 9.649, 0.318], [8.581, 7.899, 1.228], [3.533, 3.762, 1.852], [0.485, 3.492, 1.861]], "Sn": [[2.128, 7.601, 2.423], [6.906, 9.488, 9.144], [5.556, 4.001, 6.849], [1.752, 8.664, 6.917], [7.394, 6.218, 8.567], [2.399, 3.912, 8.706], [7.709, 6.706, 2.62], [3.806, 1.859, 0.772], [3.49, 0.314, 3.569], [5.389, 7.811, 0.793], [9.918, 9.398, 0.853], [3.98, 0.725, 8.115]], "Zn": [[4.843, 4.765, 0.593], [4.774, 9.375, 6.176], [3.849, 4.361, 3.65], [6.591, 0.103, 1.801], [9.928, 6.468, 0.53], [6.066, 1.779, 4.71], [8.882, 2.029, 6.751], [7.237, 9.271, 4.29], [4.028, 6.658, 7.543], [2.381, 6.085, 5.105], [2.673, 2.835, 5.781], [0.348, 4.629, 3.569], [10.303, 5.4, 6.761], [9.586, 3.901, 9.191], [9.852, 8.56, 8.5], [4.709, 7.683, 4.051], [0.762, 0.952, 8.672], [7.298, 6.814, 5.759], [8.782, 3.754, 1.541], [2.032, 7.198, 10.116]]}}, "structure_relaxed_by_dft": {"cubic_cell_side_angstrom": 10.611, "positions_angstrom": {"Ga": [[1.973, 4.383, 0.974], [8.873, 1.12, 10.09], [10.387, 7.851, 4.71], [6.538, 2.631, 9.442], [8.772, 1.227, 3.344], [8.142, 4.116, 4.678], [0.486, 0.486, 4.747], [0.752, 1.648, 1.543]], "O": [[5.459, 9.967, 7.848], [2.055, 4.249, 4.608], [3.057, 10.13, 6.828], [7.18, 0.403, 3.753], [9.723, 2.021, 8.422], [0.475, 9.847, 7.853], [2.304, 2.071, 7.691], [8.499, 0.403, 1.424], [7.039, 5.533, 4.184], [8.366, 2.916, 10.513], [0.886, 6.649, 3.835], [5.762, 6.029, 7.002], [9.899, 4.266, 5.14], [4.926, 1.048, 2.307], [8.606, 7.851, 4.25], [0.12, 0.7, 0.052], [7.957, 8.128, 7.908], [0.833, 9.331, 5.072], [1.274, 6.098, 1.118], [5.119, 2.342, 7.954], [2.406, 0.983, 1.944], [6.174, 8.172, 2.685], [10.531, 0.846, 2.989], [7.217, 0.969, 9.138], [0.196, 7.256, 6.5], [4.731, 3.31, 5.042], [2.056, 2.822, 10.417], [3.576, 6.28, 3.281], [4.801, 0.375, 5.049], [0.604, 4.601, 8.315], [9.211, 5.45, 2.231], [9.425, 1.047, 5.265], [0.602, 8.876, 2.229], [6.028, 8.208, 5.352], [3.212, 5.144, 10.074], [3.561, 0.503, 9.955], [3.226, 7.542, 5.854], [8.821, 9.799, 9.735], [2.128, 1.293, 4.73], [8.867, 5.616, 9.732], [2.629, 7.573, 8.375], [7.231, 2.975, 5.948], [0.156, 7.996, 10.136], [6.624, 4.261, 8.604], [6.001, 7.442, 9.486], [3.396, 7.808, 0.804], [3.332, 8.971, 3.364], [5.377, 2.913, 0.19], [8.102, 2.946, 3.192], [8.359, 5.611, 6.874], [3.523, 4.596, 7.171], [6.151, 5.975, 1.251], [5.985, 9.651, 0.297], [8.534, 7.883, 1.22], [3.519, 3.729, 1.846], [0.451, 3.481, 1.836]], "Sn": [[2.123, 7.578, 2.417], [6.889, 9.464, 9.097], [5.537, 3.995, 6.827], [1.742, 8.631, 6.892], [7.365, 6.196, 8.546], [2.41, 3.891, 8.678], [7.674, 6.692, 2.618], [3.802, 1.839, 0.781], [3.471, 0.31, 3.577], [5.372, 7.813, 0.792], [9.881, 9.374, 0.853], [3.973, 0.726, 8.078]], "Zn": [[4.86, 4.739, 0.596], [4.745, 9.334, 6.153], [3.847, 4.345, 3.635], [6.578, 0.11, 1.795], [9.896, 6.451, 0.54], [6.049, 1.783, 4.667], [8.822, 2.02, 6.757], [7.186, 9.254, 4.284], [4.026, 6.644, 7.527], [2.365, 6.045, 5.099], [2.671, 2.841, 5.767], [0.332, 4.612, 3.547], [10.286, 5.37, 6.746], [9.573, 3.897, 9.169], [9.815, 8.511, 8.454], [4.689, 7.633, 4.066], [0.797, 0.945, 8.627], [7.313, 6.819, 5.763], [8.761, 3.743, 1.536], [2.016, 7.182, 10.083]]}}, "run_times": ["r²SCAN response to a field in our DFT code, 4 runs (96 to 103 atoms): 27 to 32 s each on one H100."]}